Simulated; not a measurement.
{"formula": "C15H18BrNO4S", "space_group": "P2_1", "property": "orbital make-up of the electronic states", "method": {"name": "r²SCAN+rVV10, with Löwdin's projections of the states", "program": "our DFT code", "known_error": "In our tests on 61 crystals, our DFT code and VASP agreed within 0.05 eV on a centre and 1 point on a share nine times in ten, but another choice of orbitals often changes a share by 10 to 60% of itself, and typically moves a centre by 0.1 eV, or by 0.3 for an early metal's d and 0.7 for a metal's p."}, "notes": ["Our DFT code projects the states on free atoms' orbitals, made orthogonal by Löwdin's method, and our own script averages over energy, so counts and shares are approximate.", "A shell's centre is the mean energy of the middle 80% of its filled states, over all its element's atoms, and its marks are the means around their 10% and 90% points. Its count includes its share of the bonds, so a formally empty shell has one too.", "Energies are from the valence-band top, and states are counted down to −12 eV. A shell may have gaps between its marks, so its centre is a mean and needn't be a level. Weight in a distant band can pull a mark far out, and the centre too.", "The shares of the highest filled and the lowest empty state are means over any states that are degenerate with them. Those within 0.3 eV can differ, since a flatter band nearby can outweigh that state.", "The rest of the states lies in shells that aren't named, such as most elements' outer s, or in no orbital, as between the atoms.", "These states are calculated without spin–orbit coupling, which would split Br 4p.", "The remaining notes are on the crystal's structure and ground state.", "In a crystal of molecules, the gap in r²SCAN+rVV10 was typically 35 to 45% narrower than by G₀W₀ in our tests."], "caution": "Some of these results are doubtful; see the notes after them.", "structure": {"cell": {"a": 10.271, "b": 6.418, "c": 12.482, "beta": 104.1}, "sites": [["C", "2a", -0.0036, 0.0031, 0.3636], ["C", "2a", 0.0109, 0.6681, 0.7105], ["C", "2a", 0.0795, 0.3321, 0.3203], ["C", "2a", 0.0918, 1, 0.4637], ["C", "2a", 0.1096, 0.6651, 0.8214], ["C", "2a", 0.1748, 0.3327, 0.4205], ["C", "2a", 0.1816, 0.1648, 0.4919], ["C", "2a", 0.2079, 0.4508, 0.9976], ["C", "2a", 0.2897, 0.4167, 0.912], ["C", "2a", 0.2881, 0.19, 0.8741], ["C", "2a", 0.3153, 0.6451, 0.7598], ["C", "2a", 0.3465, 0.9827, 0.2325], ["C", "2a", 0.4351, 0.3487, 0.2571], ["C", "2a", 0.4846, 0.5789, 0.5934], ["C", "2a", 0.4661, 0.1198, 0.2835], ["H", "2a", 0.0742, 0.3758, 0.6589], ["H", "2a", 0.0964, 0.8698, 0.5198], ["H", "2a", 0.1289, 0.8232, 0.8535], ["H", "2a", 0.2037, 0.3114, 0.0463], ["H", "2a", 0.2419, 0.4644, 0.4424], ["H", "2a", 0.2489, 0.58, 0.0523], ["H", "2a", 0.2559, 0.1649, 0.5702], ["H", "2a", 0.2601, 0.0169, 0.7455], ["H", "2a", 0.2631, 0.0193, 0.2694], ["H", "2a", 0.3151, 0.0069, 0.1433], ["H", "2a", 0.3956, 0.4512, 0.9493], ["H", "2a", 0.3366, 0.3852, 0.2704], ["H", "2a", 0.3723, 0.8186, 0.2483], ["H", "2a", 0.399, 0.6775, 0.5567], ["H", "2a", 0.4321, 0.3791, 0.1704], ["H", "2a", 0.4569, 0.4152, 0.579], ["H", "2a", 0.4339, 0.1116, 0.4463], ["H", "2a", 0.4906, 0.9511, 0.6918], ["O", "2a", 0.2549, 0.1676, 0.7659], ["O", "2a", 0.2784, 0.7929, 0.6962], ["O", "2a", 0.3196, 0.0484, 0.94], ["O", "2a", 0.4312, 0.5451, 0.773], ["N", "2a", 0.2384, 0.5647, 0.8234], ["S", "2a", 0.0401, 0.5139, 0.9187], ["Br", "2a", 0.0728, 0.5672, 0.2259]], "relaxed_in": "r²SCAN+rVV10", "starting_structure": "a measured one from the Crystallography Open Database"}, "values": {"filled_shells": {"C 2p": {"electrons_per_atom": 2.7, "centre_eV": -5.08, "lower_mark_eV": -9.0, "upper_mark_eV": -1.9}, "H 1s": {"electrons_per_atom": 0.6, "centre_eV": -5.19, "lower_mark_eV": -9.2, "upper_mark_eV": -3.0}, "O 2p": {"electrons_per_atom": 4.6, "centre_eV": -4.27, "lower_mark_eV": -8.6, "upper_mark_eV": -1.5}, "N 2p": {"electrons_per_atom": 3.3, "centre_eV": -5.17, "lower_mark_eV": -10.2, "upper_mark_eV": -0.7}, "S 3p": {"electrons_per_atom": 4.0, "centre_eV": -2.24, "lower_mark_eV": -5.8, "upper_mark_eV": -0.1}, "Br 4p": {"electrons_per_atom": 5.0, "centre_eV": -2.43, "lower_mark_eV": -5.6, "upper_mark_eV": -0.7}}, "shares_within_0.3_eV_of_the_valence_band_top_percent": {"S 3p": 69, "C 2p": 11, "Br 4p": 8, "H 1s": 5, "O 2p": 2, "N 2p": 1, "the rest": 3}, "shares_within_0.3_eV_of_the_conduction_band_bottom_percent": {"C 2p": 82, "S 3p": 5, "H 1s": 2, "O 2p": 1, "Br 4p": 1, "the rest": 9}, "shares_of_the_highest_filled_state_percent": {"S 3p": 65, "C 2p": 12, "Br 4p": 12, "H 1s": 5, "O 2p": 2, "N 2p": 1, "the rest": 2}, "shares_of_the_lowest_empty_state_percent": {"C 2p": 81, "S 3p": 5, "H 1s": 2, "Br 4p": 1, "O 2p": 1, "the rest": 10}}, "ground_state": {"method": "r²SCAN+rVV10", "program": "our DFT code", "energy_above_hull_meV_per_atom": 194, "magnetic_order": "none"}, "notes_on_the_results": {"notes": ["What a shell has below the lowest energy that is counted, as in the 2s bands of N, O and F, is left out, so its count can be short. That limit may run through a band here, so the marks and centres of N 2p may depend on it.", "The remaining notes are on the crystal's structure and ground state.", "Its volume ends 7% smaller than in the measured structure from which it began. The calculation leaves out thermal and zero-point expansion."]}, "run_times": {"this_property": ["Our DFT code, r²SCAN+rVV10 single point with density of states (80 atoms, 36 k-points, 270-point k-mesh for the density of states): 6.3 min on 16 vCPUs (Intel Xeon)."]}}